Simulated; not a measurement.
{"property": "segregation of a dopant, solute or vacancy to a planar fault", "host": "Ru", "host_structure": "hcp", "fault": "I2 stacking fault on (0 0 0 1)", "guest": "Ga on a site of Ru", "series": ["Guests on sites of Ru at the I2 stacking fault on (0 0 0 1) in hcp Ru"], "definition": "A segregation energy is that of the cell with the guest at a site, less that with it at the reference, 11.8 Å from the fault's middle. A negative one means that the fault binds the guest.", "method": "r²SCAN, with plane waves and PAW, in a fixed periodic cell of 144 sites, in which the faults lie 26 Å apart and the guest 9.4 Å from its images. The learned potential PET-MAD, which knows no charge, relaxed 15 starts, with the guest or its neighbours pushed off each site. r²SCAN relaxed every atom, from each ideal site, keeping each start's symmetry. The plane waves faded out smoothly about a cutoff of 450 eV, with Gaussian smearing of 0.2 eV, and energies are taken to zero width. It was relaxed on 4×4×1 k-points, and its energy is on 7×7×2. The DFT code's search for lower electronic states ran on each final structure, on the coarser mesh, and included magnetic ones. PBEsol and RPBE repeated the main sites as single points on r²SCAN's structures, at 360 and 360 eV. The structures were scaled by 0.996 for PBEsol and 1.011 for RPBE, which brings the pure host to that functional's own volume. There is no spin–orbit coupling, and no vibration or temperature. Neighbours are listed out to 3.22 Å, or to 1.22 times the nearest one's distance if that is more.", "known_errors": "No segregation energy has been checked directly. The changes that they imply in an intrinsic fault's energy missed their check against four measured alloys of Cu and Ag, with 5 to 10% of solute: all fell, as measured, but the median error was 75% (8 mJ/m²), and the three of Cu fell too far. Wider or longer cells, or denser k-meshes, moved the energies of ten substitutional solutes in nonmagnetic elemental metals by 0.005 eV (5%) on average, and at most by 0.02. Larger cells weren't tried in compounds. A search with three times the starts and no symmetry changed one of 13 cases drawn at random, none of them an interstitial, by over 0.01 eV. That was Ni in TiN, by 0.06, which can leave its site in several directions. A metal's expansion is an estimate, corrected by the finer mesh's stress and a guessed stiffness, and can differ by 0.05 Å from its relaxed structure's.", "doubts": ["Some of these results are doubtful; see the notes after them."], "segregation_energy_on_the_site_nearest_the_fault's_middle_eV": {"r2SCAN": -0.49, "PBEsol": -0.48, "RPBE": -0.465}, "sites": [{"height_ang": -1.11, "segregation_energy_eV": {"r2SCAN": -0.49, "PBEsol": -0.48, "RPBE": -0.465}, "r2SCAN": {"without_the_guest": {"stacking": "cubic", "neighbours_ang": "3 Ru at 2.643, 6 Ru at 2.704, 3 Ru at 2.720", "bader_charge_e": -0.01}, "neighbours_ang": "3 Ru at 2.707, 2 Ru at 2.711, 1 Ru at 2.716, 2 Ru at 2.758, 4 Ru at 2.765", "move_off_the_site_ang": 0.07, "bader_charge_e": 0.4, "segregation_on_the_coarser_mesh_eV": -0.449}}, {"height_ang": -3.25, "segregation_energy_eV": {"r2SCAN": -0.13, "PBEsol": -0.126, "RPBE": -0.121}, "r2SCAN": {"without_the_guest": {"stacking": "hexagonal", "neighbours_ang": "3 Ru at 2.627, 3 Ru at 2.643, 6 Ru at 2.704", "bader_charge_e": 0.01}, "neighbours_ang": "1 Ru at 2.678, 2 Ru at 2.683, 3 Ru at 2.696, 6 Ru at 2.716", "move_off_the_site_ang": 0.05, "bader_charge_e": 0.43, "segregation_on_the_coarser_mesh_eV": -0.136}}, {"height_ang": -5.36, "segregation_energy_eV": {"r2SCAN": 0.067}, "r2SCAN": {"without_the_guest": {"stacking": "hexagonal", "neighbours_ang": "3 Ru at 2.627, 3 Ru at 2.648, 6 Ru at 2.704", "bader_charge_e": 0.0}, "neighbours_ang": "3 Ru at 2.662, 3 Ru at 2.666, 6 Ru at 2.722", "move_off_the_site_ang": 0.02, "bader_charge_e": 0.44, "segregation_on_the_coarser_mesh_eV": 0.055}}, {"height_ang": -9.63, "segregation_energy_eV": {"r2SCAN": -0.033}, "r2SCAN": {"without_the_guest": {"stacking": "hexagonal", "neighbours_ang": "6 Ru at 2.643, 6 Ru at 2.704", "bader_charge_e": 0.0}, "neighbours_ang": "6 Ru at 2.672, 6 Ru at 2.723", "move_off_the_site_ang": 0.0, "bader_charge_e": 0.43, "segregation_on_the_coarser_mesh_eV": -0.032}}, {"height_ang": -11.76, "role": "the reference", "stands_at_eV": 0.0, "r2SCAN": {"without_the_guest": {"stacking": "hexagonal", "neighbours_ang": "6 Ru at 2.641, 6 Ru at 2.704", "bader_charge_e": 0.0}, "neighbours_ang": "4 Ru at 2.668, 2 Ru at 2.674, 4 Ru at 2.721, 2 Ru at 2.725", "move_off_the_site_ang": 0.0, "bader_charge_e": 0.44}}], "change_in_the_fault's_energy_for_each_percent_of_those_sites_mJ_per_m2": {"about": "It's an estimate for dilute guests spread at random, with no segregation. One part sums the energies on the 6 atomic planes of Ru nearest the fault, and is uncertain by about 5.0, from the reference alone. The other is from the fault's own stress, as each per cent changes the lattice by +0.022%, taken as alike along all axes.", "r2SCAN": -27.2, "its_parts": {"from_the_sites": -28.0}}, "relaxation_volume_at_the_reference_from_the_cell's_pressure_r2SCAN_ang3": 0.9, "clean_fault_r2SCAN": {"energy_mJ_per_m2": 661, "expansion_along_the_normal_ang": 0.08, "volume_for_each_site_ang3": 13.54}, "perfect_crystal_r2SCAN": {"space_group": "P6_3/mmc (194)", "unstrained_cell_to_which_the_indices_refer": {"a_ang": 2.704, "b_ang": 2.704, "c_ang": 4.263, "alpha": 90.0, "beta": 90.0, "gamma": 120.0}, "bulk_modulus_at_fixed_shape_and_sites_GPa": 338}, "structures_r2SCAN": {"about": "The atoms are those nearest the guest, in Å from it, with z along the fault's normal.", "cell_ang": [[8.113, -4.684, 0.0], [0.0, 9.368, 0.0], [-1.352, -0.781, 25.654]], "at_a_height_of_-1.11_ang": ["Ga 0.000 0.000 0.000", "Ru 0.011 -1.598 2.183", "Ru -1.379 0.809 2.183", "Ru -1.344 -0.776 -2.220", "Ru 0.005 1.559 -2.218", "Ru 1.353 -0.775 -2.218", "Ru 1.400 0.808 2.182", "Ru 1.366 2.395 -0.064", "Ru 2.757 -0.014 -0.064", "Ru 1.388 -2.389 -0.065", "Ru -1.375 2.396 -0.065", "Ru -1.395 -2.389 -0.064", "Ru -2.766 -0.013 -0.064", "Ru -2.681 -1.548 2.149", "Ru 2.705 -1.549 2.147", "Ru 0.011 3.117 2.147", "Ru 0.006 -3.110 -2.199", "Ru -2.690 1.560 -2.199", "Ru 2.702 1.560 -2.201", "Ru 0.004 0.002 -4.316", "Ru -1.348 -0.778 4.291", "Ru 0.004 1.563 4.290", "Ru 1.355 -0.778 4.290", "Ru -1.321 -3.882 2.162", "Ru -4.022 0.797 2.162", "Ru 1.346 -3.885 2.160", "Ru -2.691 3.108 2.160", "Ru -0.004 4.679 -0.075", "Ru 4.050 -2.343 -0.075", "Ru 4.054 2.340 -0.075"], "at_the_reference": ["Ga 0.000 0.000 0.000", "Ru 1.356 0.783 2.159", "Ru 0.001 -1.564 2.161", "Ru -1.354 0.783 2.161", "Ru 1.351 0.780 -2.168", "Ru -0.002 -1.564 -2.169", "Ru -1.356 0.780 -2.169", "Ru -1.367 -2.352 -0.005", "Ru -2.720 -0.008 -0.005", "Ru 1.371 -2.353 -0.005", "Ru -1.352 2.364 -0.005", "Ru 1.355 2.364 -0.005", "Ru 2.725 -0.009 -0.005", "Ru -2.705 -1.562 2.123", "Ru 2.704 -1.562 2.124", "Ru 0.000 3.123 2.124", "Ru 2.700 -1.563 -2.134", "Ru -0.004 3.120 -2.134", "Ru -2.707 -1.563 -2.133", "Ru 0.002 0.001 4.246", "Ru -0.003 -0.001 -4.253", "Ru -1.350 -3.904 2.129", "Ru -4.056 0.783 2.129", "Ru 1.351 -3.905 2.129", "Ru -2.706 3.123 2.129", "Ru 2.703 3.121 -2.138", "Ru 4.055 0.780 -2.138", "Ru 1.349 -3.907 -2.138", "Ru -2.709 3.122 -2.138", "Ru 0.002 -4.680 -0.005"]}, "notes_on_the_results": {"doubts": ["The two farthest sites differ by 0.033 eV, or 7% of the largest energy near the fault, so the reference is that uncertain."]}, "run_times": ["r²SCAN relaxation of the perfect crystal, in the DFT code (2 atoms): 19 s on 8 vCPUs (AMD EPYC).", "r²SCAN relaxation of a fault, with single points of it and of the perfect crystal, in the DFT code (12 atoms): 246 s on 16 vCPUs (AMD EPYC).", "a search of a guest's sites and forms on the learned potential PET-MAD (144 atoms): 39 s on 16 vCPUs (Intel Xeon).", "r²SCAN runs of the wide cell without a guest, in the DFT code, 2 runs (144 atoms): 118 to 395 s each on 16 vCPUs (AMD EPYC).", "r²SCAN relaxation and single point of a guest at one site, in the DFT code, 5 runs (144 atoms): 2,015 to 2,546 s each on 16 vCPUs (AMD EPYC).", "PBEsol search for the perfect crystal's volume, in the DFT code (2 atoms): 7 s on 8 vCPUs (AMD EPYC).", "PBEsol single points on r²SCAN's structures, in the DFT code, 3 runs (144 atoms): 694 to 732 s each on 16 vCPUs (AMD EPYC).", "RPBE search for the perfect crystal's volume, in the DFT code (2 atoms): 9 s on 8 vCPUs (AMD EPYC).", "RPBE single points on r²SCAN's structures, in the DFT code, 3 runs (144 atoms): 728 to 794 s each on 16 vCPUs (AMD EPYC)."]}